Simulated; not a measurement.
{"formula": "MnCl2·H2O", "space_group": "Pnma", "property": "magnetocrystalline anisotropy and orbital moments", "method": {"name": "r²SCAN with spin–orbit coupling, in the projected form, by second variation, without the spins' canting", "program": "dft", "known_error": "On insulators with first-row d³ or high-spin d⁵ ions in our tests, it missed the measured anisotropy by up to 0.35 meV per magnetic atom. On eight of those in the DFT code, second variation missed by up to 0.13 meV, which was half of that crystal's measured value, and gave the wrong sign for one with a tiny anisotropy. r²SCAN has no unique form for spins that can tilt. On 60 random magnets with small cells, in the DFT code but with older PAW data and coarser k-meshes, the spin–orbit part in its multicollinear form, which we trust less, differed from the projected form's by a median of 21%, and had the other sign for 6."}, "notes": ["These values belong to the calculated collinear order, which may well not be the real one, and another order would have others.", "The anisotropy is for 0 K, and includes the dipolar energy. We haven't tested the orbital moments against measurements.", "An element's sites are numbered as they come in the structure.", "The remaining notes are on the crystal's structure and ground state.", "In our tests on five chlorides and bromides, the gap in r²SCAN with a U was up to 1.5 eV too narrow.", "r²SCAN+U+rVV10 can choose the wrong magnetic order, or give one to a crystal that really has none."], "caution": "Some of these results are doubtful; see the notes after them.", "values": {"anisotropy_constant_MJ_per_m3": 0.0082, "anisotropy_energy_meV_per_magnetic_atom": 0.0048, "easy_axis": "b", "hard_axis": "c", "direction_is_clear_of_the_known_error": false, "orbital_moments_μB": {"spins along b": {"Mn": 0.003}, "spins along a": {"Mn": 0.004}}}, "structure": {"cell": {"a": 8.957, "b": 3.669, "c": 11.35}, "sites": [["Mn", "4c", 0.1835, 0.25, 0.0193], ["O", "4c", 0.34, 0.25, 0.1571], ["H", "4c", 0.3139, 0.25, 0.2402], ["H", "4c", 0.448, 0.25, 0.1494], ["Cl", "4c", 0.1856, 0.25, 0.4084], ["Cl", "4c", 0.4657, 0.25, 0.6287]], "relaxed_in": "r²SCAN+U+rVV10 (U = 1.7 eV on Mn)", "starting_structure": "a measured one, of the deuterated compound, from the Crystallography Open Database"}, "ground_state": {"method": "r²SCAN+U+rVV10", "program": "dft", "energy_above_hull_meV_per_atom": 0, "magnetic_order": "antiferromagnetic", "kind_of_order_is_decided_in_this_method": false}, "notes_on_the_results": {"notes": ["In the calculated order, spins are parallel out to 5.98 Å, and opposed in all of the Mn–Mn pairs at 6.08 Å and in none at 6.43 Å. The real crystal's pattern can be another.", "Spin–orbit coupling is added to the collinear state by second variation. In r²SCAN the spin moments within atomic spheres are Mn ±4.15, Cl1 ±0.06, Cl2 ±0.09 μB. This calculation leaves out the U, so its moments and gap differ from the ground state's. Without spin–orbit coupling, and on a rough k-mesh, the gap is about 3.1 eV.", "The easiest direction comes out as b. Spins along a cost 0.0048 meV per magnetic atom more, and along c, the hardest, 0.1185. The barrier between the first two is K = 0.0082 MJ/m³. K is less than semilocal functionals usually miss by in an insulator, so which direction is easier isn't settled.", "In meV per magnetic atom, the energy along a less that along b is made of −0.0300 from spin–orbit coupling in second variation and +0.0348 from the dipolar fields between the atoms (without a sample's shape). Half the change in each element's spin–orbit energy is Mn −0.0186, O −0.0009, H +0.0000, Cl −0.0105. That splits what two elements cause together equally between them, and would add up to the first part if second order were exact.", "Orbital moments are means over a site's atoms, projected on orthogonalised (Löwdin) atomic orbitals, in second variation, and positive where parallel to the atom's spin.", "The dipolar part is summed over the spin density of the run without spin–orbit coupling. It leaves out each atom's field on itself, taking an atom to be all the points that lie nearest to it. With touching spheres as the atoms, it would be +0.0377 meV per magnetic atom, in place of +0.0348.", "In its projected form, r²SCAN sees the spin density only along the direction that is being tested, so a tilt of the spins away from that direction has no exchange field. Symmetry lets the spins cant when they lie along some of these directions. The projected form leaves out the energy of that canting, which can exceed the whole anisotropy, and reverse its sign. Second variation in the multicollinear form, which includes canting but can also give an ion a false anisotropy, above all one of spin ½, would make the whole energy along a less that along b −0.0011 meV per magnetic atom, in place of +0.0048, and a the easiest direction.", "The finest k-mesh has 192 points, with a smearing of 0.05 eV. The directions are compared by their free energies at that smearing. The PAW data and the cutoff, of 594 eV, are the defaults of the DFT code.", "The remaining notes are on the crystal's structure and ground state.", "The magnetic order is undecided, since the lowest states are too close to rank with confidence.", "The gap depends on the order: in r²SCAN+U+rVV10 and on the same k-points, another state, with a net moment of 5.0 μB per formula unit, has a gap that is 0.05 eV narrower."]}, "run_times": {"this_property": ["r²SCAN single point (24 atoms, 24 k-points, spin-polarised): 25 s on 4 vCPUs (Intel Xeon).", "NumPy and SciPy, dipolar sum over the spin density: 31 s on 4 vCPUs (Intel Xeon).", "r²SCAN single point with force-theorem magnetic anisotropy, continued from the converged state, 3 runs (24 atoms, 24 k-points, spin-polarised): from 87 s to 5.2 min (192-point k-mesh for the non-self-consistent bands) on 4 vCPUs (Intel Xeon), summing to 10 min.", "Together these used 45 vCPU-minutes."]}}